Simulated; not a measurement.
{"formula": "CsK3Ag2Sb2", "space_group": "Pm", "property": "refractive index and optical absorption", "method": {"name": "r²SCAN+rVV10 by independent particles, moved to HSE06's gap, without excitons, local fields, phonons or spin–orbit coupling", "program": "dft", "known_error": "In our tests on 54 crystals with direct gaps over 1.2 eV, it missed the refractive index measured below the gap by 3% on average, while Abbe numbers were about a quarter too high, and absorption near the edge was often only half the measured."}, "notes": ["If p, d or f levels of Sb form a band edge, spin–orbit coupling mixes them, which can brighten a weak or forbidden transition, though not one that parity forbids, and can shrink the spread between polarisations.", "The onsets share the error of HSE06's gap. In our tests on 80 compounds of Cu or Ag, HSE06 missed the measured gap by 0.35 eV on average, and was usually too narrow.", "The remaining notes are on the crystal's structure and ground state.", "The gap in r²SCAN+rVV10 is typically 20 to 30% too narrow, by our tests."], "caution": "Some of these results are doubtful; see the notes after them.", "values": {"refractive_index_at_long_wavelengths": 2.64, "electronic_permittivity": 6.97, "refractive_index_at_589_nm": 3.49, "refractive_index_at_589_nm_by_polarisation": {"at 35° from a": 2.85, "at 49° from c": 3.66, "along b": 3.88}, "birefringence_at_long_wavelengths": 0.445, "birefringence_at_589_nm": 1.029, "abbe_number": null, "onset_of_direct_absorption_at_1_per_μm_eV": 2.02, "onset_above_band_gap_eV": 0.44, "onset_of_direct_absorption_at_10_per_μm_eV": 2.26, "direct_absorption_at_589_nm_per_μm": 2.9, "efficiency_of_an_ideal_solar_cell_0.5_μm_thick_by_direct_absorption_percent": 19.1}, "structure": {"cell": {"a": 6.445, "b": 6.278, "c": 7.22, "beta": 104.38}, "sites": [["Cs", "1a", 0, 0, 0], ["K", "1a", 0.3602, 0, 0.6749], ["K", "1b", 0.0959, 0.5, 0.3467], ["K", "1b", 0.7464, 0.5, 0.6769], ["Ag", "2c", 0.5568, 0.2531, 0.1814], ["Sb", "1a", 0.7958, 0, 0.4532], ["Sb", "1b", 0.3142, 0.5, 0.9067]], "relaxed_in": "r²SCAN+rVV10", "starting_structure": "a calculated one from the Open Quantum Materials Database"}, "ground_state": {"method": "r²SCAN+rVV10", "program": "dft", "energy_above_hull_meV_per_atom": 15, "magnetic_order": "none"}, "notes_on_the_results": {"notes": ["Every transition is moved up by 0.31 eV, which makes the least direct gap 1.67 eV, as in HSE06. The band gap in HSE06 is 1.59 eV, and without phonons nothing is absorbed between the two.", "The transition across r²SCAN+rVV10's least direct gap, at Γ, is weak: its Kane energy 2|p|²/m is 0.16 eV, as a mean over polarisations. The first transition at that point whose mean Kane energy is 1 eV or more lies 0.36 eV higher.", "Direct absorption that is under 1 per μm, but can still matter in a thick piece, begins at the least direct gap of 1.67 eV.", "Some polarisation reaches 1 per μm at 2.02 eV, and at 2.10 eV all of them do, a spread of 0.09 eV. The first polarisation lies along b and the last at 45° from c, 90° apart.", "Up to 9 eV, the mean ε₂, smoothed by 0.1 eV, has peaks of 13 at 3.0 eV and 7.2 at 4.6 eV.", "Light of 589 nm lies above the direct gap, so the index there is the real part of a complex one, which we haven't tested and which can change fast with the wavelength. The mean index rises by 0.5358 from 656 to 486 nm, for an Abbe number of 4.7, which doesn't count, since the crystal absorbs at or near those wavelengths.", "Sunlight (AM1.5G) offers 25.9 mA/cm² above the band gap of 1.59 eV, of which a film 500 nm thick on a mirror, with no reflection at its front, absorbs 16.3 by direct transitions. With only the radiative loss of a perfect absorber with that gap, a film's efficiency would be 19.1%."]}, "run_times": {"this_property": ["HSE06 single point with band energies (8 atoms, 64 k-points, bands at 1 k-point): 24 s on 16 vCPUs (Intel Xeon).", "r²SCAN+rVV10 single point with independent-particle optics (8 atoms, 60 k-points, 30-point k-mesh for the optics, 101 bands, k·p interpolation between the k-points): 49 s on 4 vCPUs (Intel Xeon).", "r²SCAN+rVV10 single point with independent-particle optics (8 atoms, 60 k-points, 1 k-point for the optics, 14 empty bands): 35 s on 4 vCPUs (Intel Xeon).", "Together these used 12 vCPU-minutes."]}}